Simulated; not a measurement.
{"formula": "Nb4CrRu3", "space_group": "P4/mmm", "property": "magnetic moments under pressure", "method": {"name": "r²SCAN, from cells of slightly less and more volume with the shape and atoms relaxed, at 0 K", "program": "dft", "known_error": "In our tests of r²SCAN on three strongly magnetic metals, the net moment's fall with pressure was within 12% of the measured one in two of them, but three times too small in YFe₂, and in 29 crystals whose d ln m/d ln V was 1 or more, another meta-GGA found no magnetic order in half, and typically differed by a factor of two in the rest."}, "notes": ["The remaining notes are on the crystal's structure and ground state.", "r²SCAN puts the magnetic metals Cr, Fe and Co too low in energy beside many of their compounds, so one that has been made can seem unstable, most of all where that element is among its competing phases."], "caution": "The crystal's structure or ground state is in some doubt; see the notes after the results.", "structure": {"cell": {"a": 3.115, "c": 12.77}, "sites": [["Nb", "2g", 0, 0, 0.1168], ["Nb", "2g", 0, 0, 0.3729], ["Cr", "1c", 0.5, 0.5, 0], ["Ru", "1d", 0.5, 0.5, 0.5], ["Ru", "2h", 0.5, 0.5, 0.2463]], "relaxed_in": "r²SCAN", "starting_structure": "a calculated one from the Alexandria database"}, "values": {"log_moment_slope_with_log_volume": 5.38, "hydrostatic_bulk_modulus_GPa": 240}, "ground_state": {"method": "r²SCAN", "program": "dft", "energy_above_hull_meV_per_atom": 71, "magnetic_order": "ferromagnetic"}, "notes_on_the_results": {"notes": ["With 2% less and more volume (steps of 0.02 in ln V), and the shape and atoms relaxed, in the same magnetic order, the pressure changes by +4.99 and −4.59 GPa, which is a bulk modulus of 240 GPa. Each 1% of volume changes a by 0.34% and c by 0.33%.", "The integral of the spin density's size, which is 0.09 μB per atom, changes by −10.71% when squeezed and by +10.80% when stretched, so d ln m/d ln V is 5.38. The net moment changes by −0.051 and +0.047 μB per formula unit.", "The remaining notes are on the crystal's structure and ground state.", "DFT often gives a metal weak moments that the real one lacks, so this one's may not be real.", "The ground state leaves out spin–orbit coupling, which is strong on Ru, and can change or remove the moments, and with them the order and any gap."]}, "run_times": {"this_property": ["r²SCAN relaxation in a fixed cell, 7 runs (8 atoms, 726 k-points, spin-polarised): from 23 s (3 steps) to 55 s (5 steps) on 16 vCPUs (AMD EPYC), summing to 3.6 min."]}}